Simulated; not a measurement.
{"formula": "TlCuSe", "space_group": "P4/nmm", "property": "dielectric response", "method": {"name": "r²SCAN perturbation theory for the field, and r²SCAN+rVV10 finite displacements for the vibrations, at 0 K", "program": "dft", "known_error": "In our tests against measurements, in r²SCAN, electronic permittivities were typically 5% off (81 crystals)."}, "notes": ["The remaining notes are on the crystal's structure and ground state.", "r²SCAN+rVV10 puts Cu's and Ag's filled d levels too high, so such a compound's gap is typically 0.6 to 1.1 eV too narrow, and can close."], "caution": "Some of these results are doubtful; see the notes after them.", "structure": {"origin_choice": 2, "cell": {"a": 4.008, "c": 8.336}, "sites": [["Tl", "2c", 0.25, 0.25, 0.3475], ["Cu", "2a", 0.75, 0.25, 0], ["Se", "2c", 0.25, 0.25, 0.8201]], "relaxed_in": "r²SCAN+rVV10", "starting_structure": "a calculated one from the Open Quantum Materials Database"}, "values": {"static_permittivity": null, "electronic_permittivity": null, "ionic_permittivity": null, "refractive_index": null, "principal_refractive_indices": null, "birefringence": null, "reflectance_below_the_gap": null, "electronic_polarisability_Å3_per_formula_unit": null, "static_permittivity_tensor": null, "electronic_permittivity_tensor": null, "born_charges_e": null, "infrared_active_frequencies_cm-1": null, "permittivity_that_each_adds": null, "other_optical_frequencies_cm-1": null, "highest_polar_longitudinal_frequency_cm-1": null}, "ground_state": {"method": "r²SCAN+rVV10", "program": "dft", "energy_above_hull_meV_per_atom": 26, "magnetic_order": "none"}, "notes_on_the_results": {"notes": ["The numbers that follow are only as calculated, and are too unsure to count as results. In r²SCAN+rVV10 the gap is only 0.07 eV, under our limit of 0.1 eV, below which the response to a field may not be converged.", "Electronic permittivity ε∞, with the ions held: 16.30 in the plane of a and b and 12.64 along c, with a mean of 15.08. Well below the gap and above the vibrations, the mean gives a refractive index of 3.884, and the birefringence is 0.482, with the lower index for a field along c. The least direct gap is only 0.93 eV in r²SCAN+rVV10, whose gaps are usually too narrow, so the electronic permittivity and the figures that grow with it may be too large. In our tests r²SCAN's ε∞ was 7% above measurement in GaAs, but 29% in Cu₂O, whose band edge has d states.", "Born charges in e, as means over directions: Tl +2.32 (principal values +1.74, +2.62 and +2.62), Cu +1.04 (principal values +0.69, +1.22 and +1.22), Se −3.36 (principal values −3.83, −3.83 and −2.43).", "Static permittivity, with the ions free and the cell held: 42.3 in the plane of a and b and 19.4 along c, with a mean of 34.6. Of the 19.5 that the ions add to the mean permittivity, 8.65 comes from the vibration at 51 cm⁻¹ (kinetic energy 40% Tl, 40% Cu and 20% Se) and 8.65 from that at 105 cm⁻¹ (57% Se and 42% Cu). The polar vibrations' mean frequency, weighted by what each adds and taken over inverse squares, is 66 cm⁻¹.", "Optical vibrations at Γ, without the longitudinal shift, in cm⁻¹: 22 (×2), 51* (×2), 57, 60 (×2), 70*, 96, 105* (×2), 145*, 151 (×2), 169. Those marked * are infrared-active. The lowest optical vibration's kinetic energy is 60% Tl, 22% Cu and 18% Se, and the highest one's 99% Se. With the field that a long polar wave brings, the polar vibrations reach 159 cm⁻¹ at most, so the highest frequency is still the 169 of one that isn't polar.", "Spin–orbit coupling closes the gap in r²SCAN+rVV10, so these values, which leave it out, may be far off.", "The remaining notes are on the crystal's structure and ground state.", "Another structure of this formula, one built by analogy with a form of TlAgSe, in space group Pnma, lies 11 meV per atom below the crystal.", "Spin–orbit coupling takes the ground state's density of states at the Fermi level from 0.00 to 0.03 per eV per atom."]}, "run_times": {"this_property": ["r²SCAN+rVV10 finite-difference Γ-point phonons with their ground state (6 atoms, 192 k-points): 33 s on 16 vCPUs (Intel Xeon).", "r²SCAN DFPT permittivity and Born charges with their ground state (6 atoms, 192 k-points, 4,000-point k-mesh for the density and further k-points of its own for the field's response): 2.6 min on 16 vCPUs (Intel Xeon).", "Together these used 50 vCPU-minutes."]}}